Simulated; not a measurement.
{"formula": "Y2MgRu2", "space_group": "C2/c", "property": "orbital make-up of the electronic states", "method": {"name": "r²SCAN, with Löwdin's projections of the states", "program": "our DFT code", "known_error": "In our tests on 61 crystals, our DFT code and VASP agreed within 0.05 eV on a centre and 1 point on a share nine times in ten, but another choice of orbitals often changes a share by 10 to 60% of itself, and typically moves a centre by 0.1 eV, or by 0.3 for an early metal's d and 0.7 for a metal's p."}, "notes": ["Our DFT code projects the states on free atoms' orbitals, made orthogonal by Löwdin's method, and our own script averages over energy, so counts and shares are approximate.", "A shell's centre is the mean energy of the middle 80% of its filled states, over all its element's atoms, and its marks are the means around their 10% and 90% points. Its count includes its share of the bonds, so a formally empty shell has one too.", "Energies are from the Fermi level, and states are counted down to −12 eV, or −17 for Y 4d. A shell may have gaps between its marks, so its centre is a mean and needn't be a level. Weight in a distant band can pull a mark far out, and the centre too.", "Densities of states are of both spins, and are converged to about 5%, except beside narrow peaks and in dips. Those at the Fermi level are averaged over about 0.1 eV, so beside a steep edge they take in its tail.", "The rest of the states lies in shells that aren't named, such as most elements' outer s, or in no orbital, as between the atoms. Most metals' empty p shells aren't projected on, so their neighbours' counts and shares take in part of that weight.", "The d shell of Y is wide enough to take in part of the neighbours' states, so its weight in the filled states and at the Fermi level can be too high."], "caution": "The crystal's structure or ground state is in some doubt; see the notes after the results.", "structure": {"cell": {"a": 9.987, "b": 5.483, "c": 8.108, "beta": 106.42}, "sites": [["Y", "8f", 0.1479, 0.1518, 0.1473], ["Mg", "4e", 0, 0.6379, 0.25], ["Ru", "8f", 0.1432, 0.3455, 0.5106]], "relaxed_in": "r²SCAN", "starting_structure": "a calculated one from the Alexandria database"}, "values": {"filled_shells": {"Y 4d": {"electrons_per_atom": 2.0, "centre_eV": -1.89, "lower_mark_eV": -3.4, "upper_mark_eV": -0.4}, "Ru 4d": {"electrons_per_atom": 7.6, "centre_eV": -1.92, "lower_mark_eV": -3.2, "upper_mark_eV": -0.6}}, "states_at_the_fermi_level_per_eV_per_atom": 0.66, "mean_states_per_eV_per_atom_in_ranges_from_the_fermi_level": {"−1.5 to 0 eV": 1.11, "−0.3 to 0 eV": 0.69, "0 to 0.3 eV": 0.8, "0 to 1.5 eV": 0.72}, "shares_at_the_fermi_level_percent": {"Ru 4d": 50, "Y 4d": 30, "the rest": 20}, "states_at_the_fermi_level_per_eV_per_atom_of_its_element": {"Y 4d": 0.5, "Ru 4d": 0.82}}, "ground_state": {"method": "r²SCAN", "program": "our DFT code", "energy_above_hull_meV_per_atom": 54, "magnetic_order": "ferromagnetic", "kind_of_order_is_decided_in_this_method": false}, "notes_on_the_results": {"notes": ["Within 1.5 eV of the Fermi level the density of states, per eV and atom and averaged over about 0.1 eV, is highest (1.63) at −1.25 eV. Within 1.5 eV of the Fermi level it is lowest (0.54) at +0.50 eV.", "The remaining notes are on the crystal's structure and ground state.", "Another structure of this formula, one from Alexandria in space group Immm, lies 32 meV per atom below the crystal.", "The magnetic order is undecided, since the lowest states are too close to rank with confidence. DFT often gives a metal weak moments that the real one lacks, so this one's may not be real.", "The ground state leaves out spin–orbit coupling, which is strong on Ru, and can change or remove the moments, and with them the order and any gap."]}, "run_times": {"this_property": ["Our DFT code, r²SCAN single point with density of states (10 atoms, 320 k-points, 1,764-point k-mesh for the density of states, spin-polarised): 87 s on 16 vCPUs (AMD EPYC)."]}}